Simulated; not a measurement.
{"formula": "W4Mo3Cr", "space_group": "P4/mmm", "property": "electric field gradients and quadrupole couplings", "method": {"name": "r²SCAN", "program": "dft", "known_error": "In our tests on 74 crystals, none a known magnet or with a U, 83 quadrupole couplings lay typically 10% from the measured ones, but small ones can be far off, and in four salts with nearly degenerate d orbitals Fe's Mössbauer splittings were mostly 1.6 to 3 times too large."}, "notes": ["The gradients are for atoms at rest. Vzz is the tensor's principal value of largest size. A coupling is the size of eQVzz/h, for the isotope's tabulated quadrupole moment Q (Stone, IAEA, INDC(NDS)-0833, 2021). A site's number counts its element's sites in the structure's order.", "Spin–orbit coupling is left out, which can move the gradients at and beside W. In our tests it moved some heavy elements' by next to nothing, and Bi's in Bi₂Se₃ by over half.", "We haven't compared a gradient at W1 and W2 with measurement, so the known error doesn't cover it.", "The remaining notes are on the crystal's structure and ground state.", "r²SCAN puts the magnetic metals Cr, Fe and Co too low in energy beside many of their compounds, so one that has been made can seem unstable, most of all where that element is among its competing phases."], "caution": "Some of these results are doubtful; see the notes after them.", "structure": {"cell": {"a": 3.127, "c": 12.492}, "sites": [["W", "2g", 0, 0, 0.1274], ["W", "2g", 0, 0, 0.3815], ["Mo", "1c", 0.5, 0.5, 0], ["Mo", "2h", 0.5, 0.5, 0.2546], ["Cr", "1d", 0.5, 0.5, 0.5]], "relaxed_in": "r²SCAN", "starting_structure": "a calculated one from the Alexandria database"}, "values": {"sites": {"W1": {"Vzz_1e21_V_per_m2": 2.43, "asymmetry": 0.0}, "W2": {"Vzz_1e21_V_per_m2": -2.49, "asymmetry": 0.0}, "Mo1": {"Vzz_1e21_V_per_m2": 0.78, "asymmetry": 0.0, "isotope": "95Mo", "quadrupole_coupling_size_MHz": 0.413, "highest_NQR_line_MHz": 0.124}, "Mo2": {"Vzz_1e21_V_per_m2": 1.07, "asymmetry": 0.0, "isotope": "95Mo", "quadrupole_coupling_size_MHz": 0.568, "highest_NQR_line_MHz": 0.17}, "Cr": {"Vzz_1e21_V_per_m2": -1.8, "asymmetry": 0.0, "Vzz_axis": "along c", "isotope": "53Cr", "quadrupole_coupling_size_MHz": 6.52, "highest_NQR_line_MHz": 3.26}}}, "ground_state": {"method": "r²SCAN", "program": "dft", "energy_above_hull_meV_per_atom": 62, "magnetic_order": "ferromagnetic", "kind_of_order_is_decided_in_this_method": false}, "notes_on_the_results": {"notes": ["The run for the nuclei lost most of the crystal's weak moments, so its values aren't those of the magnetic state.", "By Löwdin's projections, Cr's d orbitals hold 5.23 electrons, and dxy + dx²−y² − (dxz + dyz)/2 − dz² is −0.06, with z along the axis of Vzz. These counts move charge from anions to cations, so they compare only between sites with like neighbours, and to about 0.03 electron. A positive imbalance makes Vzz more positive, but uneven p orbitals, which aren't counted, often outweigh it.", "At W1, W2, Mo1 and Mo2, a coarser mesh of k-points may change the gradient by up to a quarter, or by 0.04 × 10²¹ V/m² where it is small.", "The remaining notes are on the crystal's structure and ground state.", "The magnetic order is undecided, since the lowest states are too close to rank with confidence. DFT often gives a metal weak moments that the real one lacks, so this one's may not be real."]}, "run_times": {"this_property": ["r²SCAN single point with electric field gradients, 2 runs (8 atoms, spin-polarised): 75 s (1,536 k-points) and 1.7 min (3,200 k-points) on 16 vCPUs (AMD EPYC).", "r²SCAN single point (8 atoms, 726 k-points, spin-polarised): 2.1 min on 4 vCPUs (AMD EPYC).", "Together these used 55 vCPU-minutes."]}}